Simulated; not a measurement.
{"series": "Reductive elimination of H–X from PH2X, in the gas", "what_changes": "the ligand X", "about": "These values are gathered from the members' own records, and the series may have further members that aren't given here. A pair of members is compared in the methods that have both. The methods disagree on it if two put it in opposite orders, each by more than any stated margin, and it's otherwise too close to tell if one is within that margin. Signs are counted likewise. A percentage is null where the mean size is within the margin. Agreement between methods doesn't show that they're right.", "quantities": [{"quantity": "the reaction's enthalpy at 298 K, in kJ/mol", "methods_and_checks": ["Single points, in Gaussian bases, on PBE0-D3(BJ) structures, with shared vibrational and spin–orbit terms. CCSD(T) is in a triple-zeta basis, with MP2's correction to quadruple zeta. A member may never have been made. The check that follows covers only the members that are marked as within it. On 16 measured enthalpies of reductive elimination (of H2, CH4, SiH4 or a halogen, mostly from groups 13 and 14), ωB97M-V is off by a mean of 11 kJ/mol (3.7%), and passes the marks that were set beforehand."], "members": [{"member": "PH3 (X = H)", "ωB97M-V": 241.2, "PBE0-D3(BJ)": 233.3, "r²SCAN-D4": 224.8, "ωB97M(2)": 235.1, "CCSD(T)": 225.1}, {"member": "PH2Me (X = Me)", "note": "The DFT code warned of the saddle in ωB97M-V (changed spin), so that method's value is less sure. Its own record has more doubts.", "ωB97M-V": 192.0, "PBE0-D3(BJ)": 184.5, "r²SCAN-D4": 176.2, "ωB97M(2)": 185.3, "CCSD(T)": 176.0}, {"member": "PH2Et (X = Et)", "ωB97M-V": 200.2, "PBE0-D3(BJ)": 192.6, "r²SCAN-D4": 185.1, "ωB97M(2)": 194.0, "CCSD(T)": 184.9}, {"member": "PH2(nPr) (X = nPr, propyl)", "ωB97M-V": 201.1, "PBE0-D3(BJ)": 193.6, "r²SCAN-D4": 186.1, "ωB97M(2)": 195.1, "CCSD(T)": 186.1}, {"member": "PH2(iPr) (X = iPr, isopropyl)", "ωB97M-V": 202.3, "PBE0-D3(BJ)": 194.1, "r²SCAN-D4": 187.1, "ωB97M(2)": 196.8, "CCSD(T)": 187.9}, {"member": "PH2(iBu) (X = iBu, isobutyl)", "note": "The DFT code warned of the saddle in ωB97M-V (changed spin), so that method's value is less sure. Its own record has more doubts.", "ωB97M-V": 197.7, "PBE0-D3(BJ)": 190.7, "r²SCAN-D4": 182.4, "ωB97M(2)": 191.8, "CCSD(T)": 183.0}, {"member": "PH2(tBu) (X = tBu, tert-butyl)", "ωB97M-V": 203.1, "PBE0-D3(BJ)": 194.1, "r²SCAN-D4": 187.4, "ωB97M(2)": 198.3, "CCSD(T)": 189.4}, {"member": "PH2(CF3) (X = CF3, trifluoromethyl)", "note": "The DFT code warned of the saddle in ωB97M-V (changed spin), so that method's value is less sure. Its own record has more doubts.", "ωB97M-V": 191.9, "PBE0-D3(BJ)": 178.7, "r²SCAN-D4": 178.6, "ωB97M(2)": 182.9, "CCSD(T)": 170.9}, {"member": "PH2(vinyl) (X = vinyl, vinyl)", "note": "In ωB97M-V, the saddle is a mixture of spins (⟨S²⟩ is 0.49, against 0.00 for a pure singlet), and its energy isn't corrected for that.", "ωB97M-V": 207.0, "PBE0-D3(BJ)": 200.8, "r²SCAN-D4": 193.8, "ωB97M(2)": 201.4, "CCSD(T)": 191.4}, {"member": "PH2Ph (X = Ph)", "note": "In ωB97M-V, the saddle is a mixture of spins (⟨S²⟩ is 0.78, against 0.00 for a pure singlet), and its energy isn't corrected for that. Its own record has more doubts.", "ωB97M-V": 202.1, "PBE0-D3(BJ)": 195.6, "r²SCAN-D4": 188.6, "ωB97M(2)": 198.3, "CCSD(T)": 188.9}, {"member": "PH2(SiH3) (X = SiH3, silyl)", "ωB97M-V": 242.4, "PBE0-D3(BJ)": 242.7, "r²SCAN-D4": 234.5, "ωB97M(2)": 235.4, "CCSD(T)": 227.7}, {"member": "PH2(SiMe3) (X = SiMe3, trimethylsilyl)", "ωB97M-V": 249.3, "PBE0-D3(BJ)": 249.4, "r²SCAN-D4": 240.9, "ωB97M(2)": 243.0, "CCSD(T)": 235.3}, {"member": "PH2F (X = F)", "note": "The DFT code warned of the saddle in ωB97M-V (changed spin), so that method's value is less sure. Its own record has more doubts.", "ωB97M-V": 231.7, "PBE0-D3(BJ)": 212.9, "r²SCAN-D4": 214.4, "ωB97M(2)": 222.1, "CCSD(T)": 209.4}, {"member": "PH2Cl (X = Cl)", "ωB97M-V": 227.6, "PBE0-D3(BJ)": 218.6, "r²SCAN-D4": 213.3, "ωB97M(2)": 218.0, "CCSD(T)": 207.8}, {"member": "PH2Br (X = Br)", "ωB97M-V": 236.7, "PBE0-D3(BJ)": 230.2, "r²SCAN-D4": 223.7, "ωB97M(2)": 230.0, "CCSD(T)": 218.6}, {"member": "PH2I (X = I)", "note": "In ωB97M-V, the saddle is a mixture of spins (⟨S²⟩ is 1.00, against 0.00 for a pure singlet), and its energy isn't corrected for that. Its own record has more doubts.", "ωB97M-V": 245.8, "PBE0-D3(BJ)": 242.0, "r²SCAN-D4": 234.7, "ωB97M(2)": 240.2, "CCSD(T)": 229.9}, {"member": "PH2(NCO) (X = NCO, isocyanato)", "ωB97M-V": 216.4, "PBE0-D3(BJ)": 206.9, "r²SCAN-D4": 200.5, "ωB97M(2)": 210.5, "CCSD(T)": 199.7}, {"member": "PH2(NH2) (X = NH2, amido)", "ωB97M-V": 202.8, "PBE0-D3(BJ)": 191.7, "r²SCAN-D4": 185.1, "ωB97M(2)": 195.1, "CCSD(T)": 184.1}, {"member": "PH2(NHMe) (X = NHMe, methylamido)", "ωB97M-V": 218.6, "PBE0-D3(BJ)": 207.5, "r²SCAN-D4": 202.0, "ωB97M(2)": 211.8, "CCSD(T)": 201.0}, {"member": "PH2(NHtBu) (X = NHtBu, tert-butylamido)", "ωB97M-V": 212.8, "PBE0-D3(BJ)": 202.6, "r²SCAN-D4": 195.7, "ωB97M(2)": 206.3, "CCSD(T)": 196.0}, {"member": "PH2(NMe2) (X = NMe2, dimethylamido)", "ωB97M-V": 218.1, "PBE0-D3(BJ)": 206.6, "r²SCAN-D4": 201.1, "ωB97M(2)": 212.7, "CCSD(T)": 202.3}, {"member": "PH2(NEtMe) (X = NEtMe, ethylmethylamido)", "ωB97M-V": 215.9, "PBE0-D3(BJ)": 204.6, "r²SCAN-D4": 198.6, "ωB97M(2)": 210.0, "CCSD(T)": 199.9}, {"member": "PH2(NEt2) (X = NEt2, diethylamido)", "ωB97M-V": 211.7, "PBE0-D3(BJ)": 200.5, "r²SCAN-D4": 194.0, "ωB97M(2)": 205.9, "CCSD(T)": 196.1}, {"member": "PH2(NiPr2) (X = NiPr2, diisopropylamido)", "ωB97M-V": 206.8, "PBE0-D3(BJ)": 197.1, "r²SCAN-D4": 188.4, "ωB97M(2)": 200.3, "CCSD(T)": 189.9}, {"member": "PH2(hmds) (X = hmds, bis(trimethylsilyl)amido)", "ωB97M-V": 207.9, "PBE0-D3(BJ)": 197.9, "r²SCAN-D4": 188.4, "ωB97M(2)": 201.6, "CCSD(T)": 192.0}, {"member": "PH2(OH) (X = OH, hydroxo)", "ωB97M-V": 210.8, "PBE0-D3(BJ)": 196.3, "r²SCAN-D4": 194.8, "ωB97M(2)": 203.0, "CCSD(T)": 191.8}, {"member": "PH2(OMe) (X = OMe, methoxo)", "ωB97M-V": 229.5, "PBE0-D3(BJ)": 213.8, "r²SCAN-D4": 212.3, "ωB97M(2)": 223.2, "CCSD(T)": 212.2}, {"member": "PH2(OEt) (X = OEt, ethoxo)", "ωB97M-V": 230.8, "PBE0-D3(BJ)": 215.6, "r²SCAN-D4": 214.0, "ωB97M(2)": 224.9, "CCSD(T)": 214.0}, {"member": "PH2(OiPr) (X = OiPr, isopropoxo)", "ωB97M-V": 227.5, "PBE0-D3(BJ)": 212.6, "r²SCAN-D4": 210.2, "ωB97M(2)": 221.6, "CCSD(T)": 211.0}, {"member": "PH2(OtBu) (X = OtBu, tert-butoxo)", "ωB97M-V": 219.8, "PBE0-D3(BJ)": 205.5, "r²SCAN-D4": 202.8, "ωB97M(2)": 213.6, "CCSD(T)": 203.4}, {"member": "PH2(OSiMe3) (X = OSiMe3, trimethylsiloxo)", "ωB97M-V": 226.4, "PBE0-D3(BJ)": 212.3, "r²SCAN-D4": 208.0, "ωB97M(2)": 219.0, "CCSD(T)": 209.2}, {"member": "PH2(SH) (X = SH, sulfanyl)", "ωB97M-V": 227.6, "PBE0-D3(BJ)": 223.5, "r²SCAN-D4": 217.1, "ωB97M(2)": 219.9, "CCSD(T)": 210.4}, {"member": "PH2(SMe) (X = SMe, methanethiolato)", "ωB97M-V": 236.6, "PBE0-D3(BJ)": 232.6, "r²SCAN-D4": 227.0, "ωB97M(2)": 229.8, "CCSD(T)": 220.2}], "agreement": {"margin": 4.0, "all methods": {"on_each_member's_sign": {"agree": 33, "disagree": 0}, "on_each_pair's_order": {"agree": 427, "disagree": 4, "too_close_to_tell": 97}}, "PBE0-D3(BJ) against ωB97M-V": {"on_each_member's_sign": {"agree": 33, "disagree": 0}, "on_each_pair's_order": {"agree": 438, "disagree": 2, "too_close_to_tell": 88}, "mean_difference": -9.42, "mean_absolute_difference_as_percent_of_the_mean_size": 4.3, "mean_absolute_difference_in_changes_between_members_as_percent_of_their_mean_size": 26.8}, "r²SCAN-D4 against ωB97M-V": {"on_each_member's_sign": {"agree": 33, "disagree": 0}, "on_each_pair's_order": {"agree": 446, "disagree": 0, "too_close_to_tell": 82}, "mean_difference": -15.2, "mean_absolute_difference_as_percent_of_the_mean_size": 7.0, "mean_absolute_difference_in_changes_between_members_as_percent_of_their_mean_size": 17.1}, "ωB97M(2) against ωB97M-V": {"on_each_member's_sign": {"agree": 33, "disagree": 0}, "on_each_pair's_order": {"agree": 456, "disagree": 0, "too_close_to_tell": 72}, "mean_difference": -6.52, "mean_absolute_difference_as_percent_of_the_mean_size": 3.0, "mean_absolute_difference_in_changes_between_members_as_percent_of_their_mean_size": 7.0}, "CCSD(T) against ωB97M-V": {"on_each_member's_sign": {"agree": 33, "disagree": 0}, "on_each_pair's_order": {"agree": 447, "disagree": 0, "too_close_to_tell": 81}, "mean_difference": -16.6, "mean_absolute_difference_as_percent_of_the_mean_size": 7.6, "mean_absolute_difference_in_changes_between_members_as_percent_of_their_mean_size": 11.5}}}, {"quantity": "the saddle point's enthalpy over the separate reactants at 298 K, in kJ/mol", "methods_and_checks": ["Single points, in Gaussian bases, on PBE0-D3(BJ) structures, with shared vibrational and spin–orbit terms. CCSD(T) is in a triple-zeta basis, with MP2's correction to quadruple zeta. A member may never have been made. The check that follows covers only the members that are marked as within it. A check on 9 measured activation energies (of β-hydride elimination from alkyls of B, Al and Ga, and of the decay of SiH4, Si2H6 and GeH4) missed its marks, as only 5 gave a saddle in PBE0. With ωB97M-V added for such saddles, 9 of the same cases give one, and ωB97M-V is off by a mean of 10 kJ/mol (6.3%), and most on Si2H6, whose saddle lies under its products. Its changes between like molecules are 83% off, and too few are clear for a verdict."], "members": [{"member": "PH2Me (X = Me)", "note": "The saddle is a singlet, and leads to products of that spin or to their complex. Reaching the triplet product needs a change of spin, and a saddle in that spin may lie lower. The DFT code warned of the saddle in ωB97M-V (changed spin), so that method's value is less sure. The DFT code warned of the saddle in ωB97M(2) (changed spin), so that method's value is less sure. The DFT code warned of the saddle in r²SCAN-D4 (changed spin), so that method's value is less sure.", "ωB97M-V": 258.0, "PBE0-D3(BJ)": 262.6, "r²SCAN-D4": 258.5, "ωB97M(2)": 261.6, "CCSD(T)": 259.2}, {"member": "PH2(iBu) (X = iBu, isobutyl)", "note": "The saddle is a singlet, and leads to products of that spin or to their complex. Reaching the triplet product needs a change of spin, and a saddle in that spin may lie lower. The DFT code warned of the saddle in ωB97M-V (changed spin), so that method's value is less sure. The DFT code warned of the saddle in ωB97M(2) (changed spin), so that method's value is less sure. The DFT code warned of the saddle in r²SCAN-D4 (changed spin), so that method's value is less sure.", "ωB97M-V": 254.1, "PBE0-D3(BJ)": 256.7, "r²SCAN-D4": 251.1, "ωB97M(2)": 257.1, "CCSD(T)": 254.5}, {"member": "PH2(CF3) (X = CF3, trifluoromethyl)", "note": "PBE0-D3(BJ) gave no saddle here that could be followed down to both sides, so for this barrier the structures and vibrations of the saddle and the reactants are ωB97M-V's. The saddle is a singlet, and leads to products of that spin or to their complex. Reaching the triplet product needs a change of spin, and a saddle in that spin may lie lower. The DFT code warned of the saddle in ωB97M-V (changed spin), so that method's value is less sure. The DFT code warned of the saddle in ωB97M(2) (changed spin), so that method's value is less sure. The DFT code warned of the saddle in r²SCAN-D4 (changed spin), so that method's value is less sure.", "ωB97M-V": 304.7, "PBE0-D3(BJ)": 298.3, "r²SCAN-D4": 292.7, "ωB97M(2)": 307.6, "CCSD(T)": 303.6}, {"member": "PH2(vinyl) (X = vinyl, vinyl)", "note": "The saddle is a singlet, and leads to products of that spin or to their complex. Reaching the triplet product needs a change of spin, and a saddle in that spin may lie lower. In ωB97M-V, the saddle is a mixture of spins (⟨S²⟩ is 0.49, against 0.00 for a pure singlet), and its energy isn't corrected for that.", "ωB97M-V": 221.2, "PBE0-D3(BJ)": 194.8, "r²SCAN-D4": 184.0, "ωB97M(2)": 225.9, "CCSD(T)": 203.7}, {"member": "PH2Ph (X = Ph)", "note": "The saddle is a singlet, and leads to products of that spin or to their complex. Reaching the triplet product needs a change of spin, and a saddle in that spin may lie lower. In ωB97M-V, the saddle is a mixture of spins (⟨S²⟩ is 0.78, against 0.00 for a pure singlet), and its energy isn't corrected for that. CCSD(T) is unsure for the saddle, whose T1 diagnostic is 0.045. Its own record has more doubts.", "ωB97M-V": 254.8, "PBE0-D3(BJ)": 230.0, "r²SCAN-D4": 220.5, "ωB97M(2)": 260.5, "CCSD(T)": 245.2}, {"member": "PH2F (X = F)", "note": "The saddle is a singlet, and leads to products of that spin or to their complex. Reaching the triplet product needs a change of spin, and a saddle in that spin may lie lower. The DFT code warned of the saddle in ωB97M-V (changed spin), so that method's value is less sure. The DFT code warned of the saddle in ωB97M(2) (changed spin), so that method's value is less sure. The DFT code warned of the saddle in r²SCAN-D4 (changed spin, unstable start), so that method's value is less sure.", "ωB97M-V": 305.8, "PBE0-D3(BJ)": 304.3, "r²SCAN-D4": 299.9, "ωB97M(2)": 309.8, "CCSD(T)": 309.8}, {"member": "PH2Cl (X = Cl)", "note": "PBE0-D3(BJ) gave no saddle here that could be followed down to both sides, so for this barrier the structures and vibrations of the saddle and the reactants are ωB97M-V's. The saddle is a singlet, and leads to products of that spin or to their complex. Reaching the triplet product needs a change of spin, and a saddle in that spin may lie lower.", "ωB97M-V": 285.7, "PBE0-D3(BJ)": 286.8, "r²SCAN-D4": 284.5, "ωB97M(2)": 288.4, "CCSD(T)": 285.2}, {"member": "PH2Br (X = Br)", "note": "PBE0-D3(BJ) gave no saddle here that could be followed down to both sides, so for this barrier the structures and vibrations of the saddle and the reactants are ωB97M-V's. The saddle is a singlet, and leads to products of that spin or to their complex. Reaching the triplet product needs a change of spin, and a saddle in that spin may lie lower.", "ωB97M-V": 289.8, "PBE0-D3(BJ)": 289.9, "r²SCAN-D4": 287.2, "ωB97M(2)": 294.0, "CCSD(T)": 288.6}, {"member": "PH2I (X = I)", "note": "The saddle is a singlet, and leads to products of that spin or to their complex. Reaching the triplet product needs a change of spin, and a saddle in that spin may lie lower. In ωB97M-V, the saddle is a mixture of spins (⟨S²⟩ is 1.00, against 0.00 for a pure singlet), and its energy isn't corrected for that. Its own record has more doubts.", "ωB97M-V": 282.4, "PBE0-D3(BJ)": 269.1, "r²SCAN-D4": 258.4, "ωB97M(2)": 283.8}, {"member": "PH2(NCO) (X = NCO, isocyanato)", "note": "The saddle is a singlet, and leads to products of that spin or to their complex. Reaching the triplet product needs a change of spin, and a saddle in that spin may lie lower.", "ωB97M-V": 266.0, "PBE0-D3(BJ)": 257.2, "r²SCAN-D4": 253.6, "ωB97M(2)": 269.7, "CCSD(T)": 269.0}, {"member": "PH2(NH2) (X = NH2, amido)", "note": "The saddle is a singlet, and leads to products of that spin or to their complex. Reaching the triplet product needs a change of spin, and a saddle in that spin may lie lower.", "ωB97M-V": 241.8, "PBE0-D3(BJ)": 232.8, "r²SCAN-D4": 228.6, "ωB97M(2)": 245.1, "CCSD(T)": 242.7}, {"member": "PH2(NHMe) (X = NHMe, methylamido)", "note": "The saddle is a singlet, and leads to products of that spin or to their complex. Reaching the triplet product needs a change of spin, and a saddle in that spin may lie lower.", "ωB97M-V": 231.6, "PBE0-D3(BJ)": 221.9, "r²SCAN-D4": 216.6, "ωB97M(2)": 233.1, "CCSD(T)": 230.5}, {"member": "PH2(NHtBu) (X = NHtBu, tert-butylamido)", "note": "The saddle is a singlet, and leads to products of that spin or to their complex. Reaching the triplet product needs a change of spin, and a saddle in that spin may lie lower.", "ωB97M-V": 228.4, "PBE0-D3(BJ)": 217.8, "r²SCAN-D4": 212.0, "ωB97M(2)": 228.6, "CCSD(T)": 226.3}, {"member": "PH2(NMe2) (X = NMe2, dimethylamido)", "note": "The saddle is a singlet, and leads to products of that spin or to their complex. Reaching the triplet product needs a change of spin, and a saddle in that spin may lie lower. In enthalpy the saddle lies below the separate products, so parting those takes more than this barrier.", "ωB97M-V": 214.8, "PBE0-D3(BJ)": 205.3, "r²SCAN-D4": 199.3, "ωB97M(2)": 214.8, "CCSD(T)": 212.3}, {"member": "PH2(NEtMe) (X = NEtMe, ethylmethylamido)", "note": "The saddle is a singlet, and leads to products of that spin or to their complex. Reaching the triplet product needs a change of spin, and a saddle in that spin may lie lower. In enthalpy the saddle lies below the separate products, so parting those takes more than this barrier.", "ωB97M-V": 215.1, "PBE0-D3(BJ)": 205.3, "r²SCAN-D4": 199.2, "ωB97M(2)": 214.7, "CCSD(T)": 212.1}, {"member": "PH2(NEt2) (X = NEt2, diethylamido)", "note": "The saddle is a singlet, and leads to products of that spin or to their complex. Reaching the triplet product needs a change of spin, and a saddle in that spin may lie lower.", "ωB97M-V": 213.1, "PBE0-D3(BJ)": 203.3, "r²SCAN-D4": 197.2, "ωB97M(2)": 212.3, "CCSD(T)": 209.8}, {"member": "PH2(NiPr2) (X = NiPr2, diisopropylamido)", "note": "The saddle is a singlet, and leads to products of that spin or to their complex. Reaching the triplet product needs a change of spin, and a saddle in that spin may lie lower.", "ωB97M-V": 215.0, "PBE0-D3(BJ)": 206.0, "r²SCAN-D4": 198.5, "ωB97M(2)": 213.1, "CCSD(T)": 210.3}, {"member": "PH2(hmds) (X = hmds, bis(trimethylsilyl)amido)", "note": "The saddle is a singlet, and leads to products of that spin or to their complex. Reaching the triplet product needs a change of spin, and a saddle in that spin may lie lower.", "ωB97M-V": 228.2, "PBE0-D3(BJ)": 218.9, "r²SCAN-D4": 212.8, "ωB97M(2)": 227.2, "CCSD(T)": 225.0}, {"member": "PH2(OH) (X = OH, hydroxo)", "note": "The saddle is a singlet, and leads to products of that spin or to their complex. Reaching the triplet product needs a change of spin, and a saddle in that spin may lie lower.", "ωB97M-V": 270.6, "PBE0-D3(BJ)": 265.0, "r²SCAN-D4": 260.6, "ωB97M(2)": 273.2, "CCSD(T)": 271.8}, {"member": "PH2(OMe) (X = OMe, methoxo)", "note": "The saddle is a singlet, and leads to products of that spin or to their complex. Reaching the triplet product needs a change of spin, and a saddle in that spin may lie lower.", "ωB97M-V": 266.4, "PBE0-D3(BJ)": 260.2, "r²SCAN-D4": 254.7, "ωB97M(2)": 267.4, "CCSD(T)": 265.9}, {"member": "PH2(OEt) (X = OEt, ethoxo)", "note": "The saddle is a singlet, and leads to products of that spin or to their complex. Reaching the triplet product needs a change of spin, and a saddle in that spin may lie lower.", "ωB97M-V": 266.1, "PBE0-D3(BJ)": 259.7, "r²SCAN-D4": 254.2, "ωB97M(2)": 266.8, "CCSD(T)": 265.3}, {"member": "PH2(OiPr) (X = OiPr, isopropoxo)", "note": "The saddle is a singlet, and leads to products of that spin or to their complex. Reaching the triplet product needs a change of spin, and a saddle in that spin may lie lower.", "ωB97M-V": 260.7, "PBE0-D3(BJ)": 254.7, "r²SCAN-D4": 249.4, "ωB97M(2)": 262.0, "CCSD(T)": 261.2}, {"member": "PH2(OtBu) (X = OtBu, tert-butoxo)", "note": "The saddle is a singlet, and leads to products of that spin or to their complex. Reaching the triplet product needs a change of spin, and a saddle in that spin may lie lower.", "ωB97M-V": 258.6, "PBE0-D3(BJ)": 251.6, "r²SCAN-D4": 245.5, "ωB97M(2)": 258.7, "CCSD(T)": 257.6}, {"member": "PH2(OSiMe3) (X = OSiMe3, trimethylsiloxo)", "note": "The saddle is a singlet, and leads to products of that spin or to their complex. Reaching the triplet product needs a change of spin, and a saddle in that spin may lie lower.", "ωB97M-V": 270.3, "PBE0-D3(BJ)": 264.0, "r²SCAN-D4": 259.7, "ωB97M(2)": 271.4, "CCSD(T)": 271.2}, {"member": "PH2(SH) (X = SH, sulfanyl)", "note": "The saddle is a singlet, and leads to products of that spin or to their complex. Reaching the triplet product needs a change of spin, and a saddle in that spin may lie lower.", "ωB97M-V": 243.2, "PBE0-D3(BJ)": 237.2, "r²SCAN-D4": 235.8, "ωB97M(2)": 246.3, "CCSD(T)": 242.5}, {"member": "PH2(SMe) (X = SMe, methanethiolato)", "note": "The saddle is a singlet, and leads to products of that spin or to their complex. Reaching the triplet product needs a change of spin, and a saddle in that spin may lie lower. In enthalpy the saddle lies below the separate products, so parting those takes more than this barrier.", "ωB97M-V": 224.8, "PBE0-D3(BJ)": 214.5, "r²SCAN-D4": 210.8, "ωB97M(2)": 226.5, "CCSD(T)": 222.3}], "agreement": {"margin": 4.0, "all methods": {"on_each_member's_sign": {"agree": 26, "disagree": 0}, "on_each_pair's_order": {"agree": 270, "disagree": 9, "too_close_to_tell": 46}}, "PBE0-D3(BJ) against ωB97M-V": {"on_each_member's_sign": {"agree": 26, "disagree": 0}, "on_each_pair's_order": {"agree": 280, "disagree": 7, "too_close_to_tell": 38}, "mean_difference": -7.82, "mean_absolute_difference_as_percent_of_the_mean_size": 3.3, "mean_absolute_difference_in_changes_between_members_as_percent_of_their_mean_size": 21.6}, "r²SCAN-D4 against ωB97M-V": {"on_each_member's_sign": {"agree": 26, "disagree": 0}, "on_each_pair's_order": {"agree": 276, "disagree": 9, "too_close_to_tell": 40}, "mean_difference": -13.3, "mean_absolute_difference_as_percent_of_the_mean_size": 5.3, "mean_absolute_difference_in_changes_between_members_as_percent_of_their_mean_size": 27.6}, "ωB97M(2) against ωB97M-V": {"on_each_member's_sign": {"agree": 26, "disagree": 0}, "on_each_pair's_order": {"agree": 292, "disagree": 0, "too_close_to_tell": 33}, "mean_difference": 1.86, "mean_absolute_difference_as_percent_of_the_mean_size": 0.9, "mean_absolute_difference_in_changes_between_members_as_percent_of_their_mean_size": 6.9}, "CCSD(T) against ωB97M-V": {"on_each_member's_sign": {"agree": 25, "disagree": 0}, "on_each_pair's_order": {"agree": 264, "disagree": 4, "too_close_to_tell": 32}, "mean_difference": -1.73, "mean_absolute_difference_as_percent_of_the_mean_size": 1.1, "mean_absolute_difference_in_changes_between_members_as_percent_of_their_mean_size": 12.3}}}]}